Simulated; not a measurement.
{"formula": "CaMg3GeN4", "space_group": "Cm", "property": "relaxed structure and formation energy", "method": {"name": "r²SCAN", "program": "dft", "known_error": "On compounds other than oxides and halides in our tests, it missed measured formation enthalpies by 0.06 eV per atom and volumes by 1.6% on average. Its competing phases and elements may have used any of our builds. Put on one zero, their energies agreed within 0.13 meV per atom in nine of ten, but about one magnetic run in fifty ended in another state."}, "notes": ["A learned potential took the relaxation's first steps, and DFT finished it. No distortion of lower symmetry was looked for, except any that an order of spins or orbitals brings, so the crystal may be unstable against one.", "The hull is built from a list of measured and predicted phases of these elements, in the same method. Most of those were relaxed by a learned potential and then loosely by DFT, which in a few left the potential's cell as it was.", "A label such as Mg1 counts that element's sites, in the structure's order.", "The formation energy is relative to fcc Ca, hcp Mg, diamond Ge and N₂ molecules.", "The gap in r²SCAN is typically 20 to 30% too narrow, by our tests."], "values": {"formation_energy_eV_per_atom": -0.854, "energy_above_hull_meV_per_atom": 47, "cohesive_energy_eV_per_atom": 4.22, "band_gap_eV": 1.61, "gap_is_direct": false, "least_direct_gap_eV": 1.63, "density_g_per_cm3": 3.49, "volume_Å3_per_atom": 12.77, "magnetic_order": "none", "dimensions_of_bonding": 3, "is_polar": true, "nearest_neighbours_Å": {"Ge–N": 1.84, "Mg–N": 2.02, "Ca–N": 2.47}, "neighbours": {"Ca": "6 N (2 at 2.47, 2 at 2.66 and 2 at 2.72 Å) [distorted CaN₆ trigonal prism]", "Mg1, Mg2 and Mg3": "4 N at 2.02 to 2.27 Å [MgN₄, with angles of 86 to 125°]", "Ge": "4 N (1 at 1.84, 1 at 1.87 and 2 at 1.93 Å) [GeN₄ tetrahedron, angles 102 to 117°]", "N1": "2 Ge at 1.93 Å and 2 Mg at 2.06 and 2.27 Å", "N2 and N4": "1 Ge at 1.84 to 1.87 Å, 3 Mg at 2.05 to 2.20 Å and 2 Ca at 2.66 to 2.72 Å", "N3": "4 Mg (1 at 2.02, 2 at 2.08 and 1 at 2.13 Å) and 2 Ca at 2.47 Å"}, "shortest_distances_of_other_pairs_Å": {"Mg–Ge": 2.77, "Mg–Mg": 2.79, "Ca–Ge": 3.06, "Ca–Mg": 3.06, "Ca–Ca": 3.3, "Ge–Ge": 3.3}, "lowest_mixture_of_other_formulas": [{"formula": "Mg3N2", "space_group": "Ia-3", "share_of_atoms": 0.417, "formation_energy_eV_per_atom": -0.922, "structure_is_from": "the Materials Project"}, {"formula": "MgGeN2", "space_group": "Pna2_1", "share_of_atoms": 0.333, "formation_energy_eV_per_atom": -0.734, "structure_is_from": "the Materials Project"}, {"formula": "Ca4GeN4", "space_group": "P2_1/c", "share_of_atoms": 0.25, "formation_energy_eV_per_atom": -0.992, "structure_is_from": "the Materials Project"}], "energy_above_that_mixture_meV_per_atom": 23}, "structure": {"cell": {"a": 11.378, "b": 3.296, "c": 8.249, "beta": 131.99}, "sites": [["Ca", "2a", 0, 0, 0], ["Mg", "2a", 0.1413, 0, 0.7886], ["Mg", "2a", 0.3381, 0, 0.5367], ["Mg", "2a", 0.7895, 0, 0.152], ["Ge", "2a", 0.5856, 0, 0.3785], ["N", "2a", 0.1395, 0, 0.5378], ["N", "2a", 0.3815, 0, 0.1127], ["N", "2a", 0.5566, 0, 0.8377], ["N", "2a", 0.7257, 0, 0.333]], "relaxed_in": "r²SCAN", "before_relaxation": {"source": "a calculated one, made by putting other elements into a structure from the Materials Project or the Crystallography Open Database and relaxing it with the learned potential PET-OMat", "space_group": "Cm", "cell": {"a": 11.499, "b": 3.318, "c": 8.321, "beta": 131.91}, "sites": [["Ca", "2a", 0, 0, 0], ["Mg", "2a", 0.1416, 0, 0.7897], ["Mg", "2a", 0.3391, 0, 0.5382], ["Mg", "2a", 0.7896, 0, 0.1533], ["Ge", "2a", 0.5854, 0, 0.3792], ["N", "2a", 0.1396, 0, 0.5398], ["N", "2a", 0.382, 0, 0.1132], ["N", "2a", 0.5569, 0, 0.8388], ["N", "2a", 0.7257, 0, 0.3341]]}}, "notes_on_the_results": {"notes": ["Through its 6 N, Ca shares faces with 2 Ca, edges with 5 Mg and 2 Ge, and corners with 10 Mg. Through its 4 N, Mg1 shares edges with 1 Ca and 2 Mg, and corners with 4 Ca, 5 Mg (Mg–N–Mg 96 to 132°) and 3 Ge. Through its 4 N, Mg2 shares edges with 1 Ca and 2 Ge, and corners with 4 Ca and 8 Mg (Mg–N–Mg 96 to 179°). Through its 4 N, Mg3 shares edges with 3 Ca and 2 Mg, and corners with 2 Ca, 5 Mg (Mg–N–Mg 104 to 179°) and 3 Ge. Through its 4 N, Ge shares edges with 2 Ca and 2 Mg, and corners with 6 Mg and 2 Ge (Ge–N–Ge 117°).", "The crystal lies 47 meV per atom above another structure of this formula, one built by analogy with a form of CaMg₃SiN₄, in space group I4_1/a. That structure has a formation energy of −0.902 eV per atom and 12.7 Å³ per atom, and is listed with 72 atoms in its primitive cell. On its own mesh of k-points, that structure's gap is 2.8 eV in r²SCAN.", "No moments survive from a start with parallel spins.", "The band gap is indirect, from the zone-boundary point k = (0, 0, 0.5) to Γ. The least direct gap lies at Γ. Here k is in the reciprocal axes of the conventional cell."]}, "run_times": {"relaxation_and_ground_state": ["r²SCAN single point, 2 runs (9 atoms): 11 s (81 k-points, spin-polarised) and 17 s (375 k-points) on 4 vCPUs.", "r²SCAN relaxation (9 atoms, 81 k-points, 5 steps): 7 s on 4 vCPUs (Intel Xeon 6975P-C).", "r²SCAN single point with band energies, 2 runs (9 atoms, 81 k-points): 7 s (bands at 20 k-points) and 44 s (bands at 168 k-points) on 4 vCPUs.", "Together these used 5.7 vCPU-minutes."]}}